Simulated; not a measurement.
{"fragment": "Ir(acac)(CO)", "formula": "IrC6H7O3", "abbreviations": {"acac": "acetylacetonate, C5H7O2"}, "face": "Ir(100)", "about": "Part of a network of reactions for the thermal atomic layer deposition of Ir on itself. The slab was cut from the crystal at rev-vdW-DF2's lattice (a = 3.859 Å), and is 7.7 Å thick, with its lowest 60% of atoms held. In rev-vdW-DF2 its surface energy is 22% above that of the lowest face that was tried, (111). In rev-vdW-DF2's tests of this slab with Cl, CO and an adatom, a finer k-mesh than the energies' moved an energy of adsorption by up to 0.009 eV (0.5%), a wider cell (where the site was the same) by 0.02 eV (0.9%), and more held layers by 0.06 eV (3.3%), where the percentages are of those energies' mean size. This face is as it was cut. A real clean Ir(100) takes on a denser, nearly hexagonal top layer, which many adsorbates undo, and which wasn't calculated.", "method": "Plane-wave PAW DFT. rev-vdW-DF2 made the structures and vibrations, from starts that learned potentials proposed, and r²SCAN+rVV10, optB88-vdW and RPBE are single points on those structures. optB88-vdW is close kin to rev-vdW-DF2, so their agreement shows little, and RPBE has no dispersion, so it binds large fragments too weakly. A star marks what is adsorbed. Each fragment is alone in its cell on a clean face, where a film that grows is crowded and rough. Energies are electronic, with no zero-point energy unless they say so. The slab is Ir125, with its lowest 75 atoms held, in a cell of 1.86 nm² by 25 Å, with a dipole correction. Its k-mesh is 2×2 shifted for structures and 3×3 shifted for energies, which are extrapolated from a Gaussian smearing of 0.2 eV. Each energy had a search for lower electronic states. rev-vdW-DF2's also tested for a magnet, and the other methods have spin only where it found one. Free molecules and solids were relaxed in rev-vdW-DF2 too, in cells and meshes of their own, and each method has one cutoff for them and the slab. Atoms count as bonded within 1.22 times the sum of their covalent radii plus 0.1 Å, and hollows of different stacking aren't told apart. Wavenumbers are with the slab held still, so by the reduced mass the stretch of a bond to one of its atoms is too low, by up to about half where that atom is much the lighter.", "search": "The learned potential PET-MAD relaxed 112 starts, which were made by docking it at random sites. It then tried 96 changes to the lowest. Another learned potential relaxed 144 more starts. DFT relaxed 4 of the proposed structures.", "known_errors": ["Against 9 binding energies of H, O and small molecules on Ru, Rh and Ir, derived from measurements, the mean absolute error was 0.33 eV (29% of the mean size) in rev-vdW-DF2, 0.49 (43%) in r²SCAN+rVV10, 0.33 (29%) in optB88-vdW and 0.29 (25%) in RPBE. In rev-vdW-DF2, all of them were too strong. RPBE's error is mostly that of NH₃ and two alkanes, which it binds too weakly or not at all. In rev-vdW-DF2, 7 differences between them of over 0.2 eV (0.61 on average) were 25% off, and 100% had the right sign. So rev-vdW-DF2 missed our pass mark (0.2 eV and 25%, with differences under 50% off and 85% right in sign). Trends between faces are barely tested. No measured case had a halogen, a precursor or a large ligand, or was on Mo or a compound.", "In all 26 whole reactions that were checked against tabulated enthalpies (of metal halides, carbonyls and RuO₄), all four methods put the way from the gaseous precursor to the film too far uphill, by a mean 1.6 to 1.9 eV a molecule (47% to 57% of the mean size). Their spread doesn't show this error, and how it's shared among the steps is unknown.", "A random 75 early fragments were searched again, about three times as hard and from another seed. In rev-vdW-DF2 that found a state over 0.1 eV lower (3% of a mean formation energy) in 6 of them, by at most 0.8 eV. The larger ones among them had had about 50 to 65 starts on PET-MAD, where later ones have 112."], "first_starts_that_became_something_else_on_PET-MAD": {"Ir(CO)* + acac*": 7, "IrH(CH3C(O)CC(CH3)O)(CO)*": 3, "Ir(CH3C(O)CC(CH3)O)(CO)* + H*": 3, "Ir(acac)* + CO*": 1}, "formation_energy_eV": {"reaction": "Ir(solid) + 6 CH4(g) + 3 H2O(g) → Ir(acac)(CO)* + 11.5 H2(g)", "rev-vdW-DF2": 5.03, "r²SCAN+rVV10": 5.46, "optB88-vdW": 4.83, "RPBE": 7.77, "range": "2.94 eV, 51% of their mean size (0.63 eV without RPBE)", "signs": "agree"}, "in_rev-vdW-DF2": {"bonded": "Ir to 4 Ir; C to 1 Ir (×2); O to 1 Ir (×2); C to 2 Ir", "bonds_to_the_slab_Å": {"Ir1–Ir(s)": [2.59, 2.62, 2.63, 2.69], "C6–Ir(s)": [2.16], "O7–Ir(s)": [2.0], "C8–Ir(s)": [2.34, 2.44], "C10–Ir(s)": [2.17], "O15–Ir(s)": [2.06]}, "own_bonds_Å": {"C2–C6": 1.51, "C6–O7": 1.35, "C6–C8": 1.49, "C8–C10": 1.48, "C10–C11": 1.51, "Ir1–O15": 2.33, "C10–O15": 1.38, "Ir1–C16": 1.85, "C16–O17": 1.16}, "bader_charge_e": -0.62, "bader_charges_e": {"Ir1": 0.28, "C2": 0.03, "C6": 0.53, "O7": -0.94, "C8": -0.13, "C10": 0.47, "C11": 0.03, "O15": -0.96, "C16": 0.92, "O17": -1.09}, "work_function_eV": {"clean": 5.81, "with_it": 5.34}, "d_band_centre_of_the_bonded_atoms_when_clean_eV": -2.03, "largest_move_of_a_slab_atom_Å": 0.12, "wavenumbers_cm-1": "36 61 92 94 104 128 134 145 162 193 232 237 245 280 324 342 388 423 433 459 464 515 550 592 620 789 816 895 928 971 991 1000 1067 1137 1158 1188 1328 1344 1346 1407 1409 1416 1417 1972 2912 2918 2974 2982 3030 3035 3072", "poses_and_their_eV_above_it_on_the_structures_mesh": [["Ir to 4 Ir; C to 1 Ir (×2); O to 1 Ir (×2); C to 2 Ir", 0.0], ["Ir to 4 Ir; O to 1 Ir; C to 1 Ir (×3)", 0.06], ["Ir to 4 Ir; C to 1 Ir (×3); O to 1 Ir", 0.14], ["Ir to 4 Ir; C to 1 Ir (×2); O to 2 Ir", 0.19]], "structure_Å": "Ir1 0.00 0.00 1.80; C2 3.81 -5.06 3.06; H3 3.41 -4.84 4.07; H4 3.50 -6.08 2.79; H5 4.90 -5.01 3.08; C6 3.22 -4.08 2.07; O7 1.87 -4.16 1.98; C8 3.87 -2.74 2.01; H9 4.86 -2.72 2.46; C10 3.17 -1.44 2.10; C11 3.69 -0.41 3.07; H12 3.33 0.59 2.78; H13 3.31 -0.64 4.08; H14 4.79 -0.40 3.09; O15 1.79 -1.47 2.04; C16 -0.79 1.05 3.11; O17 -1.31 1.74 3.88; Ir(s) -1.45 -1.43 0.05; Ir(s) -1.44 1.31 0.05; Ir(s) 1.30 -1.45 0.04; Ir(s) 1.32 1.35 0.03; Ir(s) 4.06 -4.20 0.08; Ir(s) 1.30 -4.20 0.06; Ir(s) 4.03 -1.38 0.11"}, "run_times": ["a search for a fragment's poses with the learned potential PET-MAD (142 atoms): 2,333 s on 16 vCPUs (Intel Xeon).", "relaxations with a learned potential, and not DFT (142 atoms): 55 s on one shared H100.", "rev-vdW-DF2 relaxation of a slab, 5 runs (125 to 142 atoms): 186 to 766 s each on 16 vCPUs (AMD EPYC, Intel Xeon).", "a run of the DFT code that needed more memory, 3 runs (125 to 142 atoms): 292 to 700 s each on 16 vCPUs (AMD EPYC, Intel Xeon).", "rev-vdW-DF2 single point on a slab, with a search for lower electronic states, 3 runs (125 to 142 atoms): 395 to 863 s each on 32 vCPUs (AMD EPYC, Intel Xeon).", "r²SCAN+rVV10 single point on a slab, with a search for lower electronic states, 2 runs (125 to 142 atoms): 405 to 1,570 s each on 16 vCPUs (AMD EPYC, Intel Xeon).", "optB88-vdW single point on a slab, with a search for lower electronic states, 2 runs (125 to 142 atoms): 155 to 215 s each on 16 vCPUs (AMD EPYC).", "RPBE single point on a slab, with a search for lower electronic states, 2 runs (125 to 142 atoms): 231 to 266 s each on 16 vCPUs (Intel Xeon).", "rev-vdW-DF2 single point on a slab, with a search for lower electronic states (125 atoms): 291 s on 16 vCPUs (Intel Xeon).", "rev-vdW-DF2 force constants of an adsorbate by finite differences in the DFT code, 3 runs (142 atoms): 1,608 to 4,899 s each on 16 vCPUs (AMD EPYC, Intel Xeon)."]}